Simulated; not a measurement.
{"formula": "RbClO4", "space_group": "F-43m", "property": "Pockels effect", "method": {"name": "r²SCAN perturbation theory for χ⁽²⁾, the Raman tensors, the Born charges and the vibrations at Γ, in a clamped cell at 0 K and at low optical frequency", "program": "The DFT code, with our own scripts for combining those by Veithen, Gonze and Ghosez's formula", "known_error": "In our tests of χ⁽²⁾, from which the electrons' part follows, on 17 crystals with gaps over 1.5 eV in r²SCAN, a main entry was typically 15% from the one measured with infrared light and at worst 3 times it, in NaNO₂, and small entries were far rougher."}, "notes": ["The electrons' response keeps r²SCAN's own gap, which is about 6.1 eV on its k-mesh, though a mesh can miss the band edges. The electrons' part of r doesn't rest on the vibrations, and is given for its own best directions.", "The remaining notes are on the crystal's structure and ground state.", "A real form can lie above another if it is made at high pressure or temperature. DFT can also misrank two forms, as r²SCAN puts rutile above anatase, and hcp Co above bcc.", "The gap in r²SCAN is typically 20 to 30% too narrow, by our tests."], "caution": "Some of these results are doubtful; see the notes after them.", "values": {"largest_r_pm_per_V": null, "largest_n3r_pm_per_V": null, "largest_n3r_over_the_permittivity_along_the_field_pm_per_V": null, "largest_electrons_part_pm_per_V": 0.48, "refractive_index": 1.437}, "measured": ["Measured on RbClO4 (rhombic): refractive index 1.4701 (single value listed).", "Measured on RbClO4 (Pnma): refractive index 1.4701 (at 589 nm).", "Measured on RbClO4 (orthorhombic): refractive index 1.4701 (at 589 nm, single value)."], "structure": {"cell": {"a": 7.614}, "sites": [["Rb", "4a", 0, 0, 0], ["Cl", "4b", 0.5, 0.5, 0.5], ["O", "16e", 0.39, 0.39, 0.39]], "relaxed_in": "r²SCAN", "starting_structure": "a calculated one from the Materials Project"}, "ground_state": {"method": "r²SCAN", "program": "dft", "energy_above_hull_meV_per_atom": 53, "magnetic_order": "none"}, "notes_on_the_results": {"notes": ["No r is given. A vibration at Γ is imaginary, at 44i cm⁻¹, so in r²SCAN the crystal would distort, unless zero-point motion or heat holds it. The ions' response is given only at a minimum. That vibration's kinetic energy is 100% O. Moving the atoms along the vibration at 44i cm⁻¹ would lower the space group to I-4, R3 or Cm, or further, depending on how its components are combined.", "The remaining notes are on the crystal's structure and ground state.", "Another structure of this formula, a measured one (COD 5910290) in space group Pnma, lies 35 meV per atom below the crystal."]}, "run_times": {"this_property": ["r²SCAN DFPT Raman tensors and χ⁽²⁾ with their ground state (6 atoms, 3×3×3 k-mesh, 4×4×4 k-mesh for the density and further k-points of its own for the field's response): 14 s on 16 vCPUs (Intel Xeon).", "r²SCAN DFPT Γ-point phonons, permittivity and Born charges with their ground state (6 atoms, 5×5×5 k-mesh, further k-points of its own for the field's response): 15 s on 4 vCPUs (Intel Xeon).", "Together these used 4.7 vCPU-minutes."]}}